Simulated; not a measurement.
{"formula": "In2Ge2O7", "space_group": "C2/m", "property": "electronic permittivity and Born charges", "method": {"name": "HSE06 perturbation theory, with the ions held, on the structure from r²SCAN", "program": "dft", "known_error": "In our tests of HSE06 on 19 crystals without moments, the electronic permittivity was typically 2% from the measured one, and at worst 35% too low."}, "notes": ["The indices and the reflectance, at normal incidence, hold well below the gap and above the vibrations, and the polarisability is by Clausius and Mossotti's relation. A single permittivity is a mean over directions, and the single index and the reflectance follow from the mean electronic permittivity. The principal indices are listed lowest first, and the birefringence is their spread.", "Tensors have x along a and y in the plane of a and b, and a Born tensor is that of the atom at its site's listed position, with a row for each direction of the field. An element's sites are numbered in the structure's order.", "The structure's stability wasn't tested in HSE06.", "The remaining notes are on the crystal's structure and ground state.", "The gap in r²SCAN is typically 20 to 30% too narrow, by our tests."], "values": {"electronic_permittivity": 3.4, "refractive_index": 1.84, "principal_refractive_indices": [1.82, 1.835, 1.876], "birefringence": 0.056, "reflectance_below_the_gap": 0.088, "electronic_polarisability_Å3_per_formula_unit": 15.1, "electronic_permittivity_tensor": [[3.52, 0, 0.02], [0, 3.37, 0], [0.02, 0, 3.32]], "born_charges_e": [{"site": "In", "mean": 3.44, "tensor": [[3.64, 0, -0.01], [0, 3.49, 0], [0.06, 0, 3.2]]}, {"site": "Ge", "mean": 3.63, "tensor": [[3.9, 0, -0.08], [0, 3.35, 0], [-0.18, 0, 3.63]]}, {"site": "O1", "mean": -2.04, "tensor": [[-3.45, 0, 0.63], [0, -1.22, 0], [0.68, 0, -1.45]]}, {"site": "O2", "mean": -2.08, "tensor": [[-1.86, 0, -0.43], [0, -1.86, 0], [-0.43, 0, -2.52]]}, {"site": "O3", "mean": -1.98, "tensor": [[-1.97, 0.12, 0.1], [0.17, -2.18, 0.7], [0.1, 0.68, -1.79]]}]}, "structure": {"cell": {"a": 6.7, "b": 8.825, "c": 4.944, "beta": 102.47}, "sites": [["In", "4g", 0, 0.3072, 0], ["Ge", "4i", 0.2338, 0, 0.407], ["O", "2c", 0, 0, 0.5], ["O", "4i", 0.4087, 0, 0.7269], ["O", "8j", 0.2399, 0.1654, 0.2116]], "relaxed_in": "r²SCAN", "starting_structure": "a measured one from the Crystallography Open Database"}, "ground_state": {"method": "r²SCAN", "program": "dft", "energy_above_hull_meV_per_atom": 0, "magnetic_order": "none"}, "notes_on_the_results": {"notes": ["The field's k-mesh was a little too coarse. So the response is corrected by two thirds of the change that r²SCAN shows from that mesh to a converged one, since HSE06's electronic permittivity changed by about that share in our tests. Uncorrected, its mean is 3.38."]}, "run_times": {"this_property": ["HSE06 single point (11 atoms, 36 k-points): 15 s on 16 vCPUs (AMD EPYC).", "HSE06 DFPT permittivity and Born charges with their ground state (11 atoms, 36 k-points): 8.8 min on 16 vCPUs (AMD EPYC).", "r²SCAN DFPT permittivity and Born charges with their ground state, 2 runs (11 atoms): 21 s (36 k-points) and 66 s (96 k-points, 192-point k-mesh for the field's response in a reduced basis) on 16 vCPUs (AMD EPYC).", "Together these used 2.8 vCPU-hours."]}}